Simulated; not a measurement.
{"reaction": "[Ca(H₂O)₈]²⁺ + Cl⁻ ⇌ [CaCl(H₂O)₆]⁺ + 2 H₂O", "what": "Binding of Cl⁻, to give Ca(II) with 1 × chloride, at a net charge of +1", "ligand": {"name": "chloride", "as_a_neutral_molecule": "HCl", "SMILES_without_its_movable_protons,_and_with_its_donors_numbered": "[Cl-:1]"}, "about": "An equilibrium in water at 25 °C and infinite dilution, of the sort that decides what wet etches, cleans and polishes dissolve and keep in solution. A complex here has one central atom, and is given in its lowest form found, with whatever number of bound waters that has. Ions and ligands are crossed to fill series, so many of these species would really precipitate, polymerise or react further, or form too slowly to be seen, and none of that is considered.", "series": ["Binding of Cl⁻, to give M(II) with 1 × chloride, at a net charge of +1", "Binding of L, with a charge of −1, to give Ca(II) with 1 × L, at a net charge of +1", "Binding of Cl⁻, to give Ca(II) with n × chloride, at a net charge of +2 − n"], "method": {"solvent": "There are two models of the water, both inside a continuum. The fuller one gives each solute 12 explicit outer waters, beyond any that are bound to its centre. The other has no outer waters. The continuum has no hydrogen bonds, and hydrates small or highly charged ions too weakly, so without outer waters a reaction that neutralises charge is often too favourable by many powers of ten.", "structures": "The learned potential OrbMol-v2, with a cheap continuum and corrections from DFT, searched the number of bound waters, the donors, the protons' places, the shape and the conformation. The lowest forms were then relaxed in B3LYP-D4 by PySCF, in C-PCM water with SMD's radii, with def2-SVP on H to F, def2-TZVP on heavier atoms (less the main groups' f functions), and diffuse functions on N, chalcogens and halogens. They were ranked by their free energy in ωB97M-V, the main method, less 8 kJ/mol for each bound water, which is our estimate of its gain from outer waters. The lowest was given outer waters, as were any close second and any likely form with one or two more bound waters, which may last only among outer ones. The lowest of those was then taken, by that method and the potential's vibrations, or by DFT's own where those were in doubt. It's used in every method. The model with no outer waters uses the form from which that cluster was begun, which needn't be its own lowest. Except under its clusters, a species is described below as it is with no outer waters.", "outer_waters": "The learned potential searched about 250 arrangements of the outer waters on that form, and B3LYP-D4 relaxed the whole of the likeliest cluster in which the solute keeps its protons and ligands. Its vibrations are from one-sided differences of DFT's forces, less the potential's estimate of their anharmonic error. A solute X has the chemical potential of X(H₂O)₁₂, less that of (H₂O)₁₂ at a twelfth of the liquid's concentration. One minimum so stands for the liquid's many arrangements. Bound waters may come off as it relaxes, which leaves more than 12 outer ones, and those further ones are subtracted at water's own chemical potential. The solute's conformation isn't searched again among the waters, so it may keep an inner hydrogen bond that they would really open. A free ligand, or an ion with only water's ligands, usually has the mean of two or three independent searches. Any CCSD(T) value with outer waters is ωB97M-V's, plus what CCSD(T) changes in the reaction without them, in which each proton is for this counted as H₃O⁺ less H₂O. There is none if a species has another form among the waters.", "free_energies": "All methods share the terms for nuclear motion: a rigid rotor with B3LYP-D4's unscaled harmonic vibrations, from differences of its forces, with Grimme's free-rotor entropy for modes under about 100 cm⁻¹. Small imaginary wavenumbers, which waters' nearly free turns often give, count as real. The terms include the spin's multiplicity and the symmetry number, which for a complex and its clusters is that of its donors on the nearest ideal polyhedron, halved if it's chiral and its ligand isn't. A linear complex has the whole molecule's, if that is larger. Other forms, conformers and orbital degeneracy aren't counted. Solutes are at 1 mol/L, and water is the pure liquid.", "energies": "Final energies are single points by PySCF, in the def2-TZVPD basis with density fitting, in SMD's continuum of water at 25 °C, with SMD18's radii for Br and I and at least 2 Å for each metal. Elements past Kr have def2's scalar-relativistic core potentials, and there is no other relativity, no spin–orbit coupling and no counterpoise correction. The second continuum is C-PCM, with 1.2 times the van der Waals radii (1.32 Å for H, and at least 2.4 Å for metals) and no surface tensions. The values in a vacuum are on the same structures. There most ions with two or more negative charges don't bind their last electrons, which only the basis holds in.", "water": "With outer waters, a water molecule's chemical potential is the step from (H₂O)₁₂ to (H₂O)₁₃, by the means of about 16 searches of each. Without them, it's that of one molecule in the continuum, at 55.34 mol/L.", "properties": "Charges, spins and Wiberg's bond orders are of ωB97M-V's orbitals in SMD, in intrinsic atomic orbitals that are built on the free atoms' Hartree–Fock orbitals. The frontier levels are that calculation's too, where the lowest empty one is often a diffuse state, and the dipole is about the centre of mass.", "tests": "Of 464 species that were searched again with twice the starts, 13 came out over 14 kJ/mol lower with outer waters, which is 2.5 powers of ten in a constant, and 13 as much higher. The largest fall was 25 kJ/mol. Of 925 searches of outer waters on ions that had several, 1 ended over 25 kJ/mol above their middle one, or the lower of two. Such a stray is left out, but wouldn't be noticed in a complex with a ligand, which nearly always has only one. In 189 reactions with no outer waters, ωB97M-V/def2-QZVPPD was 2.9 kJ/mol from the main method on average (4.2% of their free energies' mean size). In 189 reactions with no outer waters, ωB97M-V by Psi4 was 0.9 kJ/mol from the main method on average (1.3% of their free energies' mean size).", "runs": "The runs below include those on rival forms, whose warnings needn't apply to the forms that are used."}, "results": [{"model": "with 12 outer waters", "equation": "[Ca(H₂O)₈]²⁺ + Cl⁻ ⇌ [CaCl(H₂O)₆]⁺ + 2 H₂O", "known_error": "Against 553 binding constants that were measured, or follow from measured constants, ωB97M-V's values with 12 outer waters were 2.5 powers of ten off on average (50% of their mean size), with a mean error of +1.8. The other methods' average misses were: PBE0-D3(BJ) 3.3, r²SCAN-D4 2.9, CCSD(T) 2.5 (on 131). Between like-charged cases that differ only in the ion or the ligand, the 2741 changes were off by 67% of their measured mean size, and 92% of the 1754 of a power of ten or more had the right sign. Within one oxidation state, the 2708 changes were off by 67% of their measured mean size, and 92% of the 1736 of a power of ten or more had the right sign. The check of ωB97M-V, whose marks were 2 powers of ten, 50% and 85%, was missed. For the 270 with a ligand that we class, like this one, as binding by one donor, the mean error was +0.3, with a standard deviation of 1.9. For the 137 with this case's charges, the mean error was +1.3, with a standard deviation of 2.0. For the 14 with this ion, the mean error was +2.7, with a standard deviation of 3.2. For the 39 with this ligand, the mean error was −1.0, with a standard deviation of 2.0.", "scatter": "Independent searches of one solute's outer waters scatter by about 6 kJ/mol, which here is a standard deviation of about 1.4 in the value.", "log₁₀ K of binding": {"ωB97M-V": -1.3, "PBE0-D3(BJ)": 0.3, "r²SCAN-D4": -1.3}, "agreement": "The 3 methods differ in sign, and span 1.6, or 123% of ωB97M-V's value. They share the structures and the model of the water, whose errors aren't in that spread."}, {"model": "with no outer waters", "equation": "[Ca(H₂O)₉]²⁺ + Cl⁻ ⇌ [CaCl(H₂O)₆]⁺ + 3 H₂O", "known_error": "Against 553 binding constants that were measured, or follow from measured constants, ωB97M-V's values with no outer waters were 9.3 powers of ten off on average (185% of their mean size), with a mean error of +9.3. The other methods' average misses were: PBE0-D3(BJ) 10.0, r²SCAN-D4 10.1, LC-ωPBE-D3(BJ) 10.4, CCSD(T) 9.1 (on 188). Between like-charged cases that differ only in the ion or the ligand, the 2741 changes were off by 121% of their measured mean size, and 93% of the 1754 of a power of ten or more had the right sign. Within one oxidation state, the 2708 changes were off by 120% of their measured mean size, and 93% of the 1736 of a power of ten or more had the right sign. The check of ωB97M-V, whose marks were 2 powers of ten, 50% and 85%, was missed. For the 270 with a ligand that we class, like this one, as binding by one donor, the mean error was +6.9, with a standard deviation of 5.1. For the 137 with this case's charges, the mean error was +7.7, with a standard deviation of 4.2. For the 14 with this ion, the mean error was +9.7, with a standard deviation of 5.2. For the 39 with this ligand, the mean error was +8.3, with a standard deviation of 4.2.", "log₁₀ K of binding": {"ωB97M-V": 7.7, "PBE0-D3(BJ)": 8.7, "r²SCAN-D4": 7.4, "LC-ωPBE-D3(BJ)": 9.7}, "agreement": "The 4 methods agree in sign, and span 2.3, or 30% of ωB97M-V's value. They share the structures and the model of the water, whose errors aren't in that spread.", "in_another_continuum": {"ωB97M-V in C-PCM": 3.1}}], "free_energy's_parts_kJ_per_mol": {"ωB97M-V energy in a vacuum": -573.6, "ωB97M-V SMD solvation": 586.1, "B3LYP-D4 nuclear motion, with spin and symmetry": -56.2, "total with no outer waters": -43.7, "ωB97M-V change to the model with outer waters": 51.2, "total with 12 outer waters": 7.5}, "species": [{"species": "[Ca(H₂O)₉]²⁺", "spin": "singlet", "coordination_number": 9, "shape": "tricapped trigonal prismatic", "bonds_to_the_centre": [{"donor": "H₂O", "B3LYP-D4_lengths_Å": [2.472, 2.479, 2.487, 2.487, 2.497, 2.512, 2.567, 2.656, 2.677], "ωB97M-V_bond_orders": [0.06, 0.06, 0.05, 0.06, 0.05, 0.05, 0.04, 0.04, 0.04]}], "ωB97M-V_charges_e": {"Ca": 1.75, "H₂O, on average": 0.03}, "most_positive_proton": {"on": "O", "ωB97M-V_charge_e": 0.421, "B3LYP-D4_bond_length_Å": 0.97}, "ωB97M-V_levels_eV": {"highest filled": -11.918, "lowest empty": 0.294}, "ωB97M-V_dipole_D": 3.21, "ωB97M-V_SMD_solvation_energy_kJ_per_mol": -825.2, "B3LYP-D4_zero_point_energy_kJ_per_mol": 558.8, "symmetry_number": 6, "searched": {"relaxations by the learned potential": 264, "constitutions ranked by DFT": 12, "forms that DFT began to relax": 6}, "other_forms": [{"form": "[Ca(H₂O)₈]²⁺", "spin": "singlet", "shape": "square antiprismatic", "donors": {"H₂O": 8}, "free_energy_above_it_with_no_outer_waters_kJ_per_mol": {"ωB97M-V": -18.5, "PBE0-D3(BJ)": -20.8, "r²SCAN-D4": -16.7, "LC-ωPBE-D3(BJ)": -23.5}}, {"form": "[Ca(H₂O)₇]²⁺", "spin": "singlet", "shape": "pentagonal bipyramidal", "donors": {"H₂O": 7}, "free_energy_above_it_with_no_outer_waters_kJ_per_mol": {"ωB97M-V": -15.8, "PBE0-D3(BJ)": -21.1, "r²SCAN-D4": -13.0, "LC-ωPBE-D3(BJ)": -25.9}}], "forms_compared_with_outer_waters": {"about": "Each is from its own search, and as DFT left it. Their free energies are by ωB97M-V and the learned potential's vibrations, and are unsure by about 10 kJ/mol. ", "forms": [{"form": "[Ca(H₂O)₈]²⁺", "spin": "singlet", "shape": "dodecahedral", "donors": {"H₂O": 8}, "free_energy_kJ_per_mol": 0}, {"form": "[Ca(H₂O)₈]²⁺", "spin": "singlet", "shape": "square antiprismatic", "donors": {"H₂O": 8}}]}, "its_clusters_with_outer_waters": [{"its_form_in_this_cluster": {"form": "[Ca(H₂O)₈]²⁺", "spin": "singlet", "shape": "dodecahedral", "donors": {"H₂O": 8}}, "hydrogen_bonds_given_to_the_outer_waters": 13, "hydrogen_bonds_taken_from_them": 6, "ωB97M-V_charge_on_them_e": 0.41, "B3LYP-D4_bonds_to_the_centre_Å": {"H₂O": [2.457, 2.47, 2.472, 2.488, 2.489, 2.501, 2.555, 2.726]}, "ωB97M-V_chemical_potential_less_that_with_no_outer_waters_kJ_per_mol": 3.6}, {"its_form_in_this_cluster": {"form": "[Ca(H₂O)₈]²⁺", "spin": "singlet", "shape": "square antiprismatic", "donors": {"H₂O": 8}}, "hydrogen_bonds_given_to_the_outer_waters": 13, "hydrogen_bonds_taken_from_them": 5, "ωB97M-V_charge_on_them_e": 0.48, "B3LYP-D4_bonds_to_the_centre_Å": {"H₂O": [2.448, 2.454, 2.456, 2.528, 2.542, 2.543, 2.567, 2.571]}, "ωB97M-V_chemical_potential_less_that_with_no_outer_waters_kJ_per_mol": 7.1}]}, {"species": "Cl⁻", "spin": "singlet", "ωB97M-V_most_negative_donor's_charge_e": -1.0, "ωB97M-V_levels_eV": {"highest filled": -8.9, "lowest empty": 2.17}, "ωB97M-V_dipole_D": 0.0, "ωB97M-V_SMD_solvation_energy_kJ_per_mol": -269.7, "B3LYP-D4_zero_point_energy_kJ_per_mol": 0.0, "symmetry_number": 1, "its_clusters_with_outer_waters": [{"hydrogen_bonds_given_to_the_outer_waters": 0, "hydrogen_bonds_taken_from_them": 4, "ωB97M-V_charge_on_them_e": -0.25, "ωB97M-V_chemical_potential_less_that_with_no_outer_waters_kJ_per_mol": -32.2}, {"hydrogen_bonds_given_to_the_outer_waters": 0, "hydrogen_bonds_taken_from_them": 4, "ωB97M-V_charge_on_them_e": -0.27, "ωB97M-V_chemical_potential_less_that_with_no_outer_waters_kJ_per_mol": -30.5}, {"hydrogen_bonds_given_to_the_outer_waters": 0, "hydrogen_bonds_taken_from_them": 4, "ωB97M-V_charge_on_them_e": -0.26, "ωB97M-V_chemical_potential_less_that_with_no_outer_waters_kJ_per_mol": -31.9}]}, {"species": "[CaCl(H₂O)₆]⁺", "spin": "singlet", "coordination_number": 7, "shape": "pentagonal bipyramidal", "opposite_each_other": ["Cl and H₂O"], "bonds_to_the_centre": [{"donor": "Cl", "B3LYP-D4_lengths_Å": [2.69], "ωB97M-V_bond_orders": [0.14]}, {"donor": "H₂O", "B3LYP-D4_lengths_Å": [2.414, 2.441, 2.446, 2.45, 2.453, 2.478], "ωB97M-V_bond_orders": [0.06, 0.05, 0.06, 0.05, 0.06, 0.05]}], "ωB97M-V_charges_e": {"Ca": 1.74, "Cl": -0.92, "H₂O, on average": 0.03}, "most_positive_proton": {"on": "O", "ωB97M-V_charge_e": 0.428, "B3LYP-D4_bond_length_Å": 0.97}, "ωB97M-V_levels_eV": {"highest filled": -9.709, "lowest empty": 0.358}, "ωB97M-V_dipole_D": 16.66, "ωB97M-V_SMD_solvation_energy_kJ_per_mol": -416.4, "B3LYP-D4_zero_point_energy_kJ_per_mol": 374.4, "symmetry_number": 5, "searched": {"relaxations by the learned potential": 264, "constitutions ranked by DFT": 12, "forms that DFT began to relax": 6}, "other_forms": [{"form": "[CaCl(H₂O)₅]⁺", "spin": "singlet", "shape": "octahedral", "donors": {"Cl": 1, "H₂O": 5}, "free_energy_above_it_with_no_outer_waters_kJ_per_mol": {"ωB97M-V": -3.5, "PBE0-D3(BJ)": -7.9, "r²SCAN-D4": -1.3, "LC-ωPBE-D3(BJ)": -9.2}}], "B3LYP-D4_harmonic_wavenumbers_cm⁻¹": "34 41 49 64 75 80 84 96 104 105 116 122 127 135 143 158 162 166 179 183 187 201 205 230 248 253 268 286 287 294 363 370 396 427 461 599 1573 1577 1583 1584 1609 1661 3764 3770 3770 3772 3773 3774 3838 3847 3849 3850 3852 3852", "B3LYP-D4_atoms_Å": "Ca 0.000 0.000 0.000; Cl 0.996 -1.952 1.559; O 0.762 -0.947 -2.128; O -0.734 1.795 -1.438; O -1.794 -1.383 -0.924; O -1.977 0.351 1.410; O 0.442 1.860 1.518; O 2.320 0.791 -0.360; H 0.187 -1.299 -2.825; H -2.582 -1.639 -0.422; H -1.048 1.665 -2.345; H -1.898 0.750 2.290; H 1.264 2.369 1.453; H 2.450 1.526 -0.980; H -0.208 2.465 1.907; H -1.608 -2.139 -1.502; H -2.716 -0.273 1.482; H 1.519 -0.558 -2.592; H 3.000 0.142 -0.604; H -1.166 2.606 -1.128", "forms_compared_with_outer_waters": {"about": "Each is from its own search, and as DFT left it. Their free energies are by ωB97M-V and the learned potential's vibrations, and are unsure by about 10 kJ/mol. ", "forms": [{"form": "[CaCl(H₂O)₆]⁺", "spin": "singlet", "shape": "pentagonal bipyramidal", "donors": {"Cl": 1, "H₂O": 6}, "free_energy_kJ_per_mol": 0}, {"form": "[CaCl(H₂O)₇]⁺", "spin": "singlet", "shape": "square antiprismatic", "donors": {"Cl": 1, "H₂O": 7}, "free_energy_kJ_per_mol": 0}, {"form": "[CaCl(H₂O)₅]⁺", "spin": "singlet", "shape": "octahedral", "donors": {"Cl": 1, "H₂O": 5}, "free_energy_kJ_per_mol": 10}]}, "its_clusters_with_outer_waters": [{"hydrogen_bonds_given_to_the_outer_waters": 11, "hydrogen_bonds_taken_from_them": 7, "ωB97M-V_charge_on_them_e": 0.26, "B3LYP-D4_bonds_to_the_centre_Å": {"Cl": [2.767], "H₂O": [2.441, 2.446, 2.481, 2.487, 2.49, 2.495]}, "ωB97M-V_chemical_potential_less_that_with_no_outer_waters_kJ_per_mol": -2.1}], "the_first_cluster's_B3LYP-D4_atoms_Å": "Ca 0.000 0.000 0.000; Cl 0.908 -1.860 1.836; O 0.604 -1.097 -2.141; O -0.953 1.660 -1.516; O -1.858 -1.486 -0.751; O -1.901 0.468 1.533; O 0.445 2.104 1.255; O 2.349 0.515 -0.448; H -0.139 -1.323 -2.721; H -2.579 -1.559 -0.088; H -1.609 1.210 -2.106; H -1.572 0.695 2.432; H 1.303 2.561 1.079; H 2.688 1.362 -0.085; H -0.263 2.749 1.056; H -1.612 -2.425 -0.935; H -2.550 -0.261 1.652; H 1.243 -0.590 -2.700; H 2.602 0.526 -1.394; H -1.465 2.292 -0.953; O 0.937 2.841 -3.066; H 0.206 2.458 -2.513; H 0.509 3.207 -3.855; O 1.510 -3.445 -0.904; H 1.328 -2.656 -1.461; H 1.479 -3.080 0.006; O 2.513 4.580 -1.647; H 1.906 4.008 -2.178; H 2.005 5.384 -1.459; O -2.118 3.062 0.489; H -2.903 3.657 0.519; H -2.368 2.226 0.936; O -2.565 -0.001 -2.949; H -3.518 0.169 -2.981; H -2.436 -0.638 -2.204; O 2.428 0.573 -3.230; H 1.955 1.437 -3.335; H 3.039 0.489 -3.976; O -1.131 -4.133 -0.918; H -1.387 -4.764 -1.606; H -0.146 -4.036 -0.977; O -1.644 -3.788 1.830; H -0.858 -3.211 1.952; H -1.558 -4.075 0.894; O -4.252 4.815 0.514; H -4.982 4.538 -0.062; H -4.661 4.916 1.389; O 2.886 3.044 0.538; H 3.589 3.378 1.113; H 2.809 3.676 -0.226; O -3.451 -1.791 1.494; H -2.904 -2.589 1.717; H -4.380 -2.036 1.615; O -0.470 1.341 3.751; H 0.021 1.724 2.988; H -0.839 2.104 4.221"}], "run_times": ["a search by a learned potential (OrbMol-v2, with a cheap continuum), with single points by B3LYP-D4 in C-PCM water in PySCF, 3 runs (3 to 28 atoms): 18 to 360 s each on 8 vCPUs (AMD EPYC).", "relaxation of the likeliest forms by B3LYP-D4 in C-PCM water, in PySCF, 4 runs (17 to 28 atoms): 223 to 1,302 s each on 8 vCPUs (AMD EPYC).", "a search by a learned potential (OrbMol-v2, with a cheap continuum), with single points and forces by B3LYP-D4 in C-PCM water in PySCF, 2 runs (26 to 28 atoms): 265 to 391 s each on 8 vCPUs (AMD EPYC).", "relaxation of the likeliest forms by B3LYP-D4 in C-PCM water, in PySCF (3 atoms): 17 s on 4 vCPUs (AMD EPYC).", "vibrations by B3LYP-D4 in C-PCM water, in PySCF (3 atoms): 5 s on 4 vCPUs (AMD EPYC).", "def2-TZVPD single points in PySCF, in four functionals in SMD water, and in ωB97M-V also in C-PCM and a vacuum, 10 runs (1 to 28 atoms): 9 to 1,006 s each on 4 vCPUs (AMD EPYC, Intel Xeon).", "vibrations by B3LYP-D4 in C-PCM water, in PySCF, 7 runs (17 to 28 atoms): 151 to 791 s each on 16 vCPUs (AMD EPYC, Intel Xeon).", "a search of outer waters by a learned potential (OrbMol-v2, with a cheap continuum), 10 runs (37 to 64 atoms): 419 to 1,670 s each on 32 vCPUs (AMD EPYC, Intel Xeon).", "relaxation with outer waters by B3LYP-D4 in C-PCM water, in PySCF, 10 runs (37 to 64 atoms): 310 to 1,506 s each on 16 vCPUs (AMD EPYC, Intel Xeon).", "def2-TZVPD single points in PySCF, in three functionals in SMD water, 5 runs (59 to 64 atoms): 722 to 1,053 s each on 32 vCPUs (AMD EPYC).", "vibrations with outer waters by B3LYP-D4 in C-PCM water, in PySCF, 11 runs (37 to 64 atoms): 642 to 3,327 s each on 32 vCPUs (AMD EPYC, Intel Xeon).", "single point by B3LYP-D4 in C-PCM water, in PySCF (1 atoms): 11 s on 4 vCPUs (AMD EPYC).", "def2-TZVPD single points in PySCF, in three functionals in SMD water, 3 runs (37 atoms): 535 to 639 s each on 8 vCPUs (AMD EPYC, Intel Xeon).", "a search for forms with more bound waters by a learned potential (OrbMol-v2, with a cheap continuum), with single points by B3LYP-D4 in C-PCM water in PySCF (23 atoms): 44 s on 8 vCPUs (AMD EPYC).", "def2-TZVPD single points in PySCF, in three functionals in SMD water, 2 runs (53 to 56 atoms): 985 to 1,135 s each on 16 vCPUs (AMD EPYC)."]}